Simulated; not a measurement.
{"formula": "FeMo2S4", "space_group": "C2/c", "property": "Bader charges", "method": {"name": "r²SCAN, with Bader's analysis of the density", "program": "our DFT code", "known_error": "In our tests on over 100 crystals, our DFT code's and VASP's mean charges of an element differed by 0.01 e in the median, and by about 0.3 e at most, in perchlorates, where our DFT code's match a calculation with all the electrons."}, "notes": ["Sites are numbered by element in the order of the structure's list, and are given only where an element's atoms differ by 0.05 e or more.", "A Bader charge is not an oxidation state: in a salt it's usually smaller, and in an alloy it also counts how the atoms share the space.", "Our own script averages the atoms' charges, and gives any maximum of the density on a bond between two like atoms of a non-metal or metalloid to those atoms.", "The remaining notes are on the crystal's structure and ground state.", "r²SCAN's large moments can open a gap in a chalcogenide or pnictide of Fe, Co or Ni that is really a metal, as FeSe is, though a real gap may also be over twice as wide.", "r²SCAN can choose the wrong magnetic order, or give one to a crystal that really has none.", "r²SCAN puts the magnetic metals Cr, Fe and Co too low in energy beside many of their compounds, so this crystal's energy above the hull may be too high."], "values": {"mean_charges_e": {"Fe": 1.09, "Mo": 1.23, "S": -0.89}, "charges_of_unlike_sites_e": {"S1": -0.83, "S2": -0.8, "S3": -0.94, "S4": -0.97}, "mean_basin_volumes_Å3": {"Fe": 10.6, "Mo": 12.7, "S": 19.8}}, "structure": {"cell": {"a": 11.9, "b": 6.557, "c": 13.024, "beta": 114.92}, "sites": [["Fe", "8f", 0.241, 0.1232, 0.2496], ["Mo", "8f", 0.0897, 0.1512, 0.9923], ["Mo", "8f", 0.0985, 0.4009, 0.4939], ["S", "8f", 0.0177, 0.1283, 0.1344], ["S", "8f", 0.0387, 0.3807, 0.6466], ["S", "8f", 0.2348, 0.133, 0.8872], ["S", "8f", 0.2471, 0.3797, 0.3948]], "relaxed_in": "r²SCAN", "starting_structure": "a measured one from the Crystallography Open Database"}, "ground_state": {"method": "r²SCAN", "program": "our DFT code", "energy_above_hull_meV_per_atom": 69, "magnetic_order": "antiferromagnetic"}, "notes_on_the_results": {"notes": ["The remaining notes are on the crystal's structure and ground state.", "The crystal's relaxation began in space group Cc with 28 atoms in the primitive cell, and ended within 0.03 Å of the higher symmetry of space group C2/c."]}, "run_times": {"this_property": ["Our DFT code, r²SCAN single point with Bader charges (28 atoms, 100 k-points, spin-polarised): 2.5 min on 16 vCPUs (AMD EPYC)."]}}